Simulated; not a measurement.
{"formula": "La10OSe14", "space_group": "I4_1/acd", "property": "a calculation that gave no result", "of": "relaxed structure and ground state", "method": {"name": "LAK", "program": "VASP 6.6.1", "in_general": "The crystal is relaxed with density functional theory in VASP, a plane-wave PAW code, using LAK, a meta-GGA functional, with spin. DFT starts from a learned potential's guess (PET-MAD or PET-OMat) where that lies near the starting structure, and from the starting structure too where the guess goes far. A few collinear magnetic orders are tried wherever a moment survives, and the relaxation keeps the starting symmetry unless such an order lowers it. All this is at 0 K, for perfectly ordered crystals, without zero-point energy, spin–orbit coupling, a Hubbard U or long-range dispersion forces. VASP gives the energies, forces and stresses, and our own optimiser moves the atoms and the cell, with the stress corrected for the finite cutoff."}, "notes": ["Its times may leave out other runs that it had begun."], "structure": {"relaxed_in": null, "starting_structure": "a measured one from the Crystallography Open Database", "before_relaxation": {"space_group": "I4_1/acd", "origin_choice": 2, "cell": {"a": 15.92, "c": 21.065}, "sites": [["La", "16f", 0.1333, 0.3833, 0.125], ["La", "32g", 0.0043, 0.3796, 0.3096], ["La", "32g", 0.13, 0.0269, 0.0472], ["O", "8a", 0, 0.25, 0.375], ["Se", "16e", 0.3552, 0, 0.25], ["Se", "32g", 0.0219, 0.1187, 0.5012], ["Se", "32g", 0.0391, 0.071, 0.1717], ["Se", "32g", 0.1578, 0.0705, 0.9073]]}}, "notes_on_the_results": {"notes": ["It was stopped before it finished."]}, "run_times": {"this_calculation": ["The learned potential PET-MAD, first guess at the structure, which DFT may not use (100 atoms): 20 s on 4 vCPUs (AMD EPYC).", "VASP, LAK single point, unfinished (100 atoms, 4 k-points, spin-polarised, light settings): 6.0 h on 16 vCPUs (AMD EPYC).", "Together these used 96 vCPU-hours."]}}